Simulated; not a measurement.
{"formula": "La3NbO7", "space_group": "Cmcm", "property": "surface energy and band edges", "of": {"face": "(1 1 0)", "terminations": ["half a plane of O, with O at 0.22 Å beneath it as cut", "half a plane of O, with 3 O at 1.55 Å beneath it as cut"]}, "method": {"name": "r²SCAN on a slab, with HSE06 for the band edges that are marked so", "program": "dft", "known_error": "In our tests on ten faces, ionisation energies were on average 0.4 eV off in HSE06 and 0.8 in r²SCAN, and up to 1.1 and 1.7 too low (MgO), and seven faces' affinities 0.3 and 0.4 eV off on average, and up to 0.9 and 1.2; the surface energy is untested."}, "notes": ["The band edges are the crystal's own, and leave out the face's states in the gap, which either side may hold.", "The cut leaves half of one plane on each side, and a face that ends in a whole plane can have very different values.", "The cut breaks 15.2 La–O (2.34 to 2.77 Å) and 1.9 Nb–O (1.99 Å) bonds per nm², for the two new faces together.", "The slab's two sides differ, so its energy and stress are their means, and any pair of numbers is in the order of the terminations.", "The slab is bare and stoichiometric. A learned potential (PET-OMat) chose its cut and starting positions, from which r²SCAN relaxed it, with its middle held. A reconstruction may have been missed.", "The remaining notes are on the crystal's structure and ground state.", "A measured crystal that otherwise matches it is reported with a distortion to a lower symmetry, which the calculated one lacks.", "In a wide-gap oxide of Ti, V, Nb, Ta, Mo or W, the gap in r²SCAN is typically 0 to 15% below the measured edge of absorption, by our tests."], "caution": "Some of these results are doubtful; see the notes after them.", "structure": {"cell": {"a": 11.194, "b": 7.56, "c": 7.785}, "sites": [["La", "4a", 0, 0, 0], ["La", "8g", 0.2257, 0.3004, 0.25], ["Nb", "4b", 0, 0.5, 0], ["O", "4c", 0, 0.435, 0.25], ["O", "8g", 0.1301, 0.0254, 0.25], ["O", "16h", 0.1244, 0.3149, 0.534]], "relaxed_in": "r²SCAN", "starting_structure": "a calculated one from the Materials Project", "slab": {"atoms": 66, "thickness_A": 18.8, "surface_cell": {"a": 6.75, "b": 7.78, "gamma": 90.0}}}, "values": {"mean_surface_energy_J_per_m2": 0.86, "ionisation_energy_eV": [5.68, 6.29], "electron_affinity_eV": [2.34, 2.94], "ionisation_energy_hse06_eV": [6.36, 6.93], "electron_affinity_hse06_eV": [2.01, 2.58], "filled_surface_states_above_valence_top_eV": 0.29, "mean_tensile_surface_stress_averaged_over_directions_N_per_m": 1.3, "outer_atoms_move_out_from_slab_middle_A": [{"O": -0.28}, {"O": -0.41}]}, "ground_state": {"method": "r²SCAN", "program": "dft", "energy_above_hull_meV_per_atom": 0, "magnetic_order": "none"}, "notes_on_the_results": {"notes": ["The surface energy isn't converged with thickness: a thinner slab gives 0.95 J/m².", "The surface stress isn't converged with thickness: a thinner slab gives 1.0 N/m."]}, "run_times": {"this_property": ["The learned potential PET-OMat, first guess at the structure, which DFT may not use (22 atoms): 10 s on 4 vCPUs (Intel Xeon).", "The learned potential PET-OMat, screening and relaxations of candidate slabs, 3 runs (at most 128 atoms): from 2.0 min (1 face) to 8.6 min (13 faces) on 16 vCPUs, summing to 13 min.", "r²SCAN relaxation in a fixed cell, 6 runs (cell with vacuum): from 2.1 min (44 atoms, 9 k-points, 6 steps) to 52 min (132 atoms, 6 k-points, 15 steps) on 16 vCPUs, summing to 95 min.", "r²SCAN single point, 10 runs (cell with vacuum): from 17 s (44 atoms, 4 k-points) to 2.2 min (132 atoms, 6 k-points) on 16 vCPUs (AMD EPYC), summing to 8.9 min.", "r²SCAN single point, 4 runs: from 9 s (22 atoms, 36 k-points) to 23 s (22 atoms, 48 k-points) on 4 vCPUs, summing to 64 s.", "r²SCAN single point with band energies, 3 runs (cell with vacuum): from 83 s (66 atoms, 9 k-points, bands at 13 k-points) to 14 min (132 atoms, 6 k-points, bands at 17 k-points) on 16 vCPUs, summing to 18 min.", "r²SCAN single point with band energies (22 atoms, 3×3×3 k-mesh, bands at 1 k-point): 7 s on 4 vCPUs (AMD EPYC).", "HSE06 single point with band energies (22 atoms, 3×3×3 k-mesh, bands at 5 k-points): 3.5 min on 16 vCPUs (Intel Xeon).", "HSE06 single point (88 atoms, 2 k-points, cell with vacuum): 44 min on 32 vCPUs (AMD EPYC).", "HSE06 single point, 2 runs (44 atoms, 4 k-points, cell with vacuum): 7.5 to 12 min each on 16 vCPUs (AMD EPYC).", "Together these used 66 vCPU-hours.", "These runs were for 3 cuts of its faces together."]}}